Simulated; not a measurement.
{"material": "amorphous Lu₀.₅Sr₀.₅O₀.₉₁N₀.₂₃ on 4H-SiC", "family": "amorphous insulators on GaN and silicon carbide", "design": {"channel": "4H-SiC", "host": "Lu", "guest": "Sr", "share": 0.5, "nitrogen": 0.2}, "what": "one periodic stack of amorphous Lu₀.₅Sr₀.₅O₀.₉₁N₀.₂₃ and 4H-SiC(0001), with two interfaces", "formula": "Lu22Sr22C120H24N12O49Si120", "method": "Quenched from the melt with the learned potential PET-MAD, and partly relaxed in r²SCAN with the channel's inner planes held. The barriers use this stack's line-up, HSE06 edges for the channel, and dielectric-dependent PBE0 edges for the vibrating glass. The channel is two mirrored halves, whose backs are capped with hydrogen and face each other across a gap.", "check_against_measurements": {"summary": "Barriers for holes were compared with 18 photoemission values from three groups, mostly of simple oxides on GaN. A change of insulator within one group's values was 0.63 eV off, against 1.03 eV for predicting no change, but among the metal oxides alone it was hardly better than predicting no change. Barriers for electrons failed the same check (1.6 eV off, no better than no change), and oxynitrides, the interface's own dipole and the other properties are unchecked.", "properties": {"barrier for holes": {"bar": "missed, with an error in a change of 0.63 eV, where 0.5 was allowed and predicting no change gives 1.03", "least_change_taken_as_resolved": "0.65 eV"}}, "failed": {"barrier for electrons": "an error in a change of 1.63 eV, against a bar of 0.50 and 1.60 for predicting no change"}}, "known_limit": "Against 12 measured cases on GaN and SiC, ten of this method's conduction edges were within about 0.8 eV, as often high as low. MgO's was about 3 eV too low, and that of an oxide of Al and Ti 1.5 eV too high. So a change in the barrier for electrons between insulators was no better than predicting none.", "caveats": ["By our own rule, a cell is partly crystallised if its cations' strongest Bragg peak is over half a perfect crystal's. Glassy ones have 0.15 to 0.4 of it, and some lie between.", "The hybrid's gaps of these glasses can miss those of real films by about 2 eV either way. Silica's is 9.9 eV against a measured 8.9 (Afanas'ev and Stesmans, 2000), and MgO's barriers on GaN are 2.3 eV for holes and 0.1 for electrons, against a measured 1.2 and 2.8 (Supardan and colleagues, 2019)."], "quench_ps": 13.8, "partly_crystallised": false, "strongest_bragg_peak_of_the_cations": 0.268, "barriers_ev": {"electrons": 0.45, "holes": -0.573}, "r2scan_gap_at_one_k_point_ev": 0.103, "largest_force_left_ev_angstrom": 0.069, "structure_from_learned_potential": {"lattice_angstrom": [[9.228, 5.328, 0.0], [-9.228, 5.328, 0.0], [0.0, 0.0, 48.008]], "sites_fractional": [["Si", 0.0063, 0.5117, 0.5742], ["Si", 0.1683, 0.8365, 0.5659], ["Si", 0.004, 0.0105, 0.5727], ["Si", 0.1679, 0.3425, 0.573], ["Si", 0.3396, 0.6699, 0.5652], ["Si", 0.3351, 0.1701, 0.5735], ["Si", 0.5022, 0.5015, 0.5707], ["Si", 0.6681, 0.8325, 0.572], ["Si", 0.5025, 0.0013, 0.5726], ["Si", 0.664, 0.3343, 0.572], ["Si", 0.8332, 0.6673, 0.5709], ["Si", 0.8384, 0.1823, 0.5727], ["C", 0.1713, 0.6716, 0.5569], ["C", 0.3365, 0.004, 0.5588], ["C", 0.1703, 0.1732, 0.5592], ["C", 0.3361, 0.5016, 0.5569], ["C", 0.5057, 0.839, 0.5574], ["C", 0.4987, 0.3334, 0.5579], ["C", 0.6685, 0.6686, 0.5574], ["C", 0.8346, 0.0063, 0.5597], ["C", 0.6657, 0.1681, 0.5585], ["C", 0.8344, 0.5019, 0.5585], ["C", 0.001, 0.8379, 0.5585], ["C", 0.0041, 0.3432, 0.5584], ["Si", 0.1666, 0.6664, 0.5174], ["Si", 0.3345, 0.0016, 0.5184], ["Si", 0.1672, 0.1684, 0.5194], ["Si", 0.3335, 0.4995, 0.5179], ["Si", 0.5018, 0.8349, 0.518], ["Si", 0.4996, 0.3331, 0.5188], ["Si", 0.667, 0.6667, 0.5184], ["Si", 0.8338, 0.0018, 0.5195], ["Si", 0.6667, 0.1669, 0.5191], ["Si", 0.833, 0.4993, 0.5192], ["Si", 0.9998, 0.8342, 0.5182], ["Si", 0.0002, 0.3349, 0.5193], ["C", 0.1667, 0.5, 0.5054], ["C", 0.3333, 0.8333, 0.5054], ["C", 0.1667, 1.0, 0.5054], ["C", 0.3333, 0.3333, 0.5054], ["C", 0.5, 0.6667, 0.5054], ["C", 0.5, 0.1667, 0.5054], ["C", 0.6667, 0.5, 0.5054], ["C", 0.8333, 0.8333, 0.5054], ["C", 0.6667, 1.0, 0.5054], ["C", 0.8333, 0.3333, 0.5054], ["C", 0.0, 0.6667, 0.5054], ["C", 0.0, 0.1667, 0.5054], ["Si", 0.1667, 0.5, 0.4659], ["Si", 0.3333, 0.8333, 0.4659], ["Si", 0.1667, 1.0, 0.4659], ["Si", 0.3333, 0.3333, 0.4659], ["Si", 0.5, 0.6667, 0.4659], ["Si", 0.5, 0.1667, 0.4659], ["Si", 0.6667, 0.5, 0.4659], ["Si", 0.8333, 0.8333, 0.4659], ["Si", 0.6667, 1.0, 0.4659], ["Si", 0.8333, 0.3333, 0.4659], ["Si", 0.0, 0.6667, 0.4659], ["Si", 0.0, 0.1667, 0.4659], ["C", 0.1667, 0.6667, 0.4528], ["C", 0.3333, 0.0, 0.4528], ["C", 0.1667, 0.1667, 0.4528], ["C", 0.3333, 0.5, 0.4528], ["C", 0.5, 0.8333, 0.4528], ["C", 0.5, 0.3333, 0.4528], ["C", 0.6667, 0.6667, 0.4528], ["C", 0.8333, 0.0, 0.4528], ["C", 0.6667, 0.1667, 0.4528], ["C", 0.8333, 0.5, 0.4528], ["C", 0.0, 0.8333, 0.4528], ["C", 0.0, 0.3333, 0.4528], ["Si", 0.1667, 0.6667, 0.4135], ["Si", 0.3333, 0.0, 0.4135], ["Si", 0.1667, 0.1667, 0.4135], ["Si", 0.3333, 0.5, 0.4135], ["Si", 0.5, 0.8333, 0.4135], ["Si", 0.5, 0.3333, 0.4135], ["Si", 0.6667, 0.6667, 0.4135], ["Si", 0.8333, 0.0, 0.4135], ["Si", 0.6667, 0.1667, 0.4135], ["Si", 0.8333, 0.5, 0.4135], ["Si", 0.0, 0.8333, 0.4135], ["Si", 0.0, 0.3333, 0.4135], ["C", 1.0, 0.5, 0.4005], ["C", 0.1667, 0.8333, 0.4005], ["C", 0.0, 0.0, 0.4005], ["C", 0.1667, 0.3333, 0.4005], ["C", 0.3333, 0.6667, 0.4005], ["C", 0.3333, 0.1667, 0.4005], ["C", 0.5, 0.5, 0.4005], ["C", 0.6667, 0.8333, 0.4005], ["C", 0.5, 1.0, 0.4005], ["C", 0.6667, 0.3333, 0.4005], ["C", 0.8333, 0.6667, 0.4005], ["C", 0.8333, 0.1667, 0.4005], ["Si", 1.0, 0.5, 0.361], ["Si", 0.1667, 0.8333, 0.361], ["Si", 0.0, 0.0, 0.361], ["Si", 0.1667, 0.3333, 0.361], ["Si", 0.3333, 0.6667, 0.361], ["Si", 0.3333, 0.1667, 0.361], ["Si", 0.5, 0.5, 0.361], ["Si", 0.6667, 0.8333, 0.361], ["Si", 0.5, 1.0, 0.361], ["Si", 0.6667, 0.3333, 0.361], ["Si", 0.8333, 0.6667, 0.361], ["Si", 0.8333, 0.1667, 0.361], ["C", 0.1667, 0.6667, 0.3479], ["C", 0.3333, 0.0, 0.3479], ["C", 0.1667, 0.1667, 0.3479], ["C", 0.3333, 0.5, 0.3479], ["C", 0.5, 0.8333, 0.3479], ["C", 0.5, 0.3333, 0.3479], ["C", 0.6667, 0.6667, 0.3479], ["C", 0.8333, 0.0, 0.3479], ["C", 0.6667, 0.1667, 0.3479], ["C", 0.8333, 0.5, 0.3479], ["C", 0.0, 0.8333, 0.3479], ["C", 0.0, 0.3333, 0.3479], ["H", 0.1667, 0.6667, 0.3256], ["H", 0.3333, 0.0, 0.3256], ["H", 0.1667, 0.1667, 0.3256], ["H", 0.3333, 0.5, 0.3256], ["H", 0.5, 0.8333, 0.3256], ["H", 0.5, 0.3333, 0.3256], ["H", 0.6667, 0.6667, 0.3256], ["H", 0.8333, 0.0, 0.3256], ["H", 0.6667, 0.1667, 0.3256], ["H", 0.8333, 0.5, 0.3256], ["H", 0.0, 0.8333, 0.3256], ["H", 0.0, 0.3333, 0.3256], ["Si", 0.9971, 0.4989, 0.0105], ["Si", 0.167, 0.84, 0.0001], ["Si", 0.9886, 0.0007, 0.9993], ["Si", 0.1641, 0.3329, 0.9983], ["Si", 0.3268, 0.6656, 0.9984], ["Si", 0.3313, 0.1693, 0.9977], ["Si", 0.5012, 0.5077, 0.9978], ["Si", 0.6639, 0.8339, 0.0082], ["Si", 0.5008, 0.0067, 0.9971], ["Si", 0.6618, 0.3368, 0.9987], ["Si", 0.8382, 0.673, 0.0002], ["Si", 0.826, 0.1706, 0.9973], ["C", 0.1649, 0.6695, 0.0135], ["C", 0.3353, 0.0033, 0.0124], ["C", 0.1614, 0.1664, 0.0119], ["C", 0.3303, 0.5016, 0.0119], ["C", 0.4947, 0.834, 0.0114], ["C", 0.4977, 0.3386, 0.012], ["C", 0.6695, 0.6689, 0.0137], ["C", 0.8274, 0.006, 0.0136], ["C", 0.6639, 0.1708, 0.0121], ["C", 0.8302, 0.5019, 0.0136], ["C", 0.9998, 0.8389, 0.0132], ["C", 0.9967, 0.3303, 0.0127], ["Si", 0.1674, 0.6679, 0.0534], ["Si", 0.3344, 0.0018, 0.0518], ["Si", 0.1666, 0.1667, 0.0516], ["Si", 0.3328, 0.4995, 0.0516], ["Si", 0.4986, 0.8337, 0.0526], ["Si", 0.4987, 0.3335, 0.0515], ["Si", 0.6672, 0.6663, 0.0532], ["Si", 0.833, 0.0018, 0.0532], ["Si", 0.6654, 0.1671, 0.0517], ["Si", 0.8318, 0.5001, 0.0535], ["Si", 0.0006, 0.8352, 0.0524], ["Si", 0.9994, 0.3314, 0.053], ["C", 0.1667, 0.5, 0.0654], ["C", 0.3333, 0.8333, 0.0654], ["C", 0.1667, 1.0, 0.0654], ["C", 0.3333, 0.3333, 0.0654], ["C", 0.5, 0.6667, 0.0654], ["C", 0.5, 0.1667, 0.0654], ["C", 0.6667, 0.5, 0.0654], ["C", 0.8333, 0.8333, 0.0654], ["C", 0.6667, 1.0, 0.0654], ["C", 0.8333, 0.3333, 0.0654], ["C", 0.0, 0.6667, 0.0654], ["C", 0.0, 0.1667, 0.0654], ["Si", 0.1667, 0.5, 0.1049], ["Si", 0.3333, 0.8333, 0.1049], ["Si", 0.1667, 1.0, 0.1049], ["Si", 0.3333, 0.3333, 0.1049], ["Si", 0.5, 0.6667, 0.1049], ["Si", 0.5, 0.1667, 0.1049], ["Si", 0.6667, 0.5, 0.1049], ["Si", 0.8333, 0.8333, 0.1049], ["Si", 0.6667, 1.0, 0.1049], ["Si", 0.8333, 0.3333, 0.1049], ["Si", 0.0, 0.6667, 0.1049], ["Si", 0.0, 0.1667, 0.1049], ["C", 0.1667, 0.6667, 0.118], ["C", 0.3333, 0.0, 0.118], ["C", 0.1667, 0.1667, 0.118], ["C", 0.3333, 0.5, 0.118], ["C", 0.5, 0.8333, 0.118], ["C", 0.5, 0.3333, 0.118], ["C", 0.6667, 0.6667, 0.118], ["C", 0.8333, 0.0, 0.118], ["C", 0.6667, 0.1667, 0.118], ["C", 0.8333, 0.5, 0.118], ["C", 0.0, 0.8333, 0.118], ["C", 0.0, 0.3333, 0.118], ["Si", 0.1667, 0.6667, 0.1573], ["Si", 0.3333, 0.0, 0.1573], ["Si", 0.1667, 0.1667, 0.1573], ["Si", 0.3333, 0.5, 0.1573], ["Si", 0.5, 0.8333, 0.1573], ["Si", 0.5, 0.3333, 0.1573], ["Si", 0.6667, 0.6667, 0.1573], ["Si", 0.8333, 0.0, 0.1573], ["Si", 0.6667, 0.1667, 0.1573], ["Si", 0.8333, 0.5, 0.1573], ["Si", 0.0, 0.8333, 0.1573], ["Si", 0.0, 0.3333, 0.1573], ["C", 1.0, 0.5, 0.1703], ["C", 0.1667, 0.8333, 0.1703], ["C", 0.0, 0.0, 0.1703], ["C", 0.1667, 0.3333, 0.1703], ["C", 0.3333, 0.6667, 0.1703], ["C", 0.3333, 0.1667, 0.1703], ["C", 0.5, 0.5, 0.1703], ["C", 0.6667, 0.8333, 0.1703], ["C", 0.5, 1.0, 0.1703], ["C", 0.6667, 0.3333, 0.1703], ["C", 0.8333, 0.6667, 0.1703], ["C", 0.8333, 0.1667, 0.1703], ["Si", 1.0, 0.5, 0.2098], ["Si", 0.1667, 0.8333, 0.2098], ["Si", 0.0, 0.0, 0.2098], ["Si", 0.1667, 0.3333, 0.2098], ["Si", 0.3333, 0.6667, 0.2098], ["Si", 0.3333, 0.1667, 0.2098], ["Si", 0.5, 0.5, 0.2098], ["Si", 0.6667, 0.8333, 0.2098], ["Si", 0.5, 1.0, 0.2098], ["Si", 0.6667, 0.3333, 0.2098], ["Si", 0.8333, 0.6667, 0.2098], ["Si", 0.8333, 0.1667, 0.2098], ["C", 0.1667, 0.6667, 0.2229], ["C", 0.3333, 0.0, 0.2229], ["C", 0.1667, 0.1667, 0.2229], ["C", 0.3333, 0.5, 0.2229], ["C", 0.5, 0.8333, 0.2229], ["C", 0.5, 0.3333, 0.2229], ["C", 0.6667, 0.6667, 0.2229], ["C", 0.8333, 0.0, 0.2229], ["C", 0.6667, 0.1667, 0.2229], ["C", 0.8333, 0.5, 0.2229], ["C", 0.0, 0.8333, 0.2229], ["C", 0.0, 0.3333, 0.2229], ["H", 0.1667, 0.6667, 0.2452], ["H", 0.3333, 0.0, 0.2452], ["H", 0.1667, 0.1667, 0.2452], ["H", 0.3333, 0.5, 0.2452], ["H", 0.5, 0.8333, 0.2452], ["H", 0.5, 0.3333, 0.2452], ["H", 0.6667, 0.6667, 0.2452], ["H", 0.8333, 0.0, 0.2452], ["H", 0.6667, 0.1667, 0.2452], ["H", 0.8333, 0.5, 0.2452], ["H", 0.0, 0.8333, 0.2452], ["H", 0.0, 0.3333, 0.2452], ["O", 0.9473, 0.9877, 0.9666], ["Sr", 0.1214, 0.9927, 0.9389], ["Lu", 0.2922, 0.5921, 0.8805], ["O", 0.7486, 0.5264, 0.6556], ["N", 0.5825, 0.9174, 0.7779], ["O", 0.7071, 0.0842, 0.9058], ["Sr", 0.1245, 0.5444, 0.8059], ["O", 0.0665, 0.0829, 0.8963], ["Sr", 0.02, 0.5845, 0.949], ["O", 0.1806, 0.3647, 0.606], ["O", 0.3714, 0.3261, 0.7582], ["N", 0.0139, 0.2464, 0.7851], ["N", 0.3629, 0.5633, 0.787], ["Sr", 0.3289, 0.341, 0.636], ["O", 0.6265, 0.5875, 0.813], ["O", 0.152, 0.3032, 0.7141], ["O", 0.4927, 0.9839, 0.6067], ["Sr", 0.2727, 0.6937, 0.6267], ["N", 0.0108, 0.9162, 0.721], ["O", 0.0559, 0.7683, 0.9081], ["O", 0.3091, 0.6681, 0.9647], ["O", 0.4413, 0.1573, 0.9043], ["O", 0.6735, 0.3538, 0.9652], ["Sr", 0.5811, 0.069, 0.716], ["Lu", 0.9681, 0.5775, 0.8851], ["N", 0.203, 0.8788, 0.6471], ["O", 0.8915, 0.5501, 0.7921], ["N", 0.3515, 0.2774, 0.843], ["O", 0.8228, 0.6155, 0.8616], ["O", 0.7425, 0.983, 0.7099], ["Sr", 0.6624, 0.4718, 0.759], ["O", 0.3413, 0.161, 0.6074], ["Sr", 0.9686, 0.0742, 0.6892], ["Lu", 0.4665, 0.0177, 0.7948], ["Sr", 0.8078, 0.291, 0.7793], ["O", 0.516, 0.0086, 0.9631], ["O", 0.4467, 0.7767, 0.904], ["Sr", 0.573, 0.2505, 0.8497], ["O", 0.0102, 0.0126, 0.6064], ["Lu", 0.6899, 0.5537, 0.9366], ["Sr", 0.7227, 0.0193, 0.6343], ["O", 0.0572, 0.8805, 0.845], ["O", 0.1421, 0.6326, 0.8552], ["O", 0.3388, 0.9367, 0.7391], ["Sr", 0.034, 0.0787, 0.8215], ["Lu", 0.4261, 0.3839, 0.803], ["Sr", 0.2699, 0.1212, 0.7255], ["Lu", 0.585, 0.8075, 0.6849], ["O", 0.9193, 0.8635, 0.7904], ["Sr", 0.5854, 0.5859, 0.8681], ["Sr", 0.9798, 0.2357, 0.9211], ["O", 0.6543, 0.3289, 0.6056], ["O", 0.6513, 0.8147, 0.6055], ["Lu", 0.5964, 0.9231, 0.8698], ["O", 0.7925, 0.2863, 0.67], ["N", 0.5206, 0.5435, 0.9634], ["N", 0.0289, 0.5525, 0.6084], ["O", 0.1406, 0.5565, 0.7507], ["Lu", 0.3624, 0.7455, 0.7568], ["O", 0.7399, 0.7374, 0.9114], ["O", 0.5004, 0.5008, 0.6042], ["O", 0.1053, 0.5041, 0.9105], ["O", 0.784, 0.4315, 0.9138], ["O", 0.8247, 0.1751, 0.9637], ["Lu", 0.8363, 0.4062, 0.6308], ["O", 0.1644, 0.828, 0.9668], ["Lu", 0.2434, 0.8552, 0.8404], ["Sr", 0.6792, 0.895, 0.9399], ["O", 0.1545, 0.3368, 0.9643], ["Lu", 0.331, 0.5027, 0.9414], ["Lu", 0.6707, 0.3794, 0.6886], ["O", 0.5022, 0.9332, 0.6676], ["Lu", 0.1912, 0.3804, 0.7585], ["N", 0.4868, 0.0002, 0.8412], ["Lu", 0.631, 0.2095, 0.9291], ["Lu", 0.5412, 0.7377, 0.8081], ["Sr", 0.0654, 0.7783, 0.7601], ["Lu", 0.6594, 0.6458, 0.6338], ["O", 0.4236, 0.7154, 0.7156], ["N", 0.256, 0.8182, 0.7978], ["O", 0.4497, 0.2179, 0.6799], ["Sr", 0.9771, 0.4086, 0.7106], ["O", 0.5614, 0.2603, 0.797], ["Sr", 0.3325, 0.8834, 0.9273], ["O", 0.8353, 0.6799, 0.6047], ["O", 0.7274, 0.3191, 0.7315], ["Sr", 0.8428, 0.975, 0.7565], ["Lu", 0.9986, 0.8468, 0.6307], ["Lu", 0.8682, 0.7257, 0.6956], ["O", 0.4592, 0.7025, 0.8496], ["O", 0.9888, 0.6224, 0.6988], ["Lu", 0.4091, 0.0599, 0.6408], ["O", 0.4724, 0.5974, 0.6613], ["N", 0.3526, 0.442, 0.8999], ["Sr", 0.4087, 0.4844, 0.7073], ["O", 0.7728, 0.8918, 0.8553], ["O", 0.8426, 0.2121, 0.606], ["O", 0.665, 0.5592, 0.7131], ["Lu", 0.9206, 0.8586, 0.8808], ["Sr", 0.2337, 0.802, 0.6943], ["Lu", 0.8628, 0.6934, 0.8183], ["O", 0.3268, 0.1606, 0.9647], ["O", 0.8485, 0.6652, 0.9667], ["N", 0.8224, 0.8396, 0.6603], ["Lu", 0.2961, 0.23, 0.8859]]}, "structure_after_r2scan": {"lattice_angstrom": [[9.228, 5.328, 0.0], [-9.228, 5.328, 0.0], [0.0, 0.0, 48.008]], "sites_fractional": [["Si", 0.0081, 0.5082, 0.5733], ["Si", 0.1677, 0.8334, 0.5654], ["Si", 0.0025, 0.0053, 0.5732], ["Si", 0.1648, 0.3353, 0.5729], ["Si", 0.3377, 0.6653, 0.5611], ["Si", 0.3364, 0.1664, 0.5738], ["Si", 0.5019, 0.4975, 0.571], ["Si", 0.6669, 0.8268, 0.5729], ["Si", 0.502, 0.9984, 0.5724], ["Si", 0.6671, 0.3334, 0.5719], ["Si", 0.8326, 0.6625, 0.5703], ["Si", 0.8363, 0.1753, 0.572], ["C", 0.1715, 0.6691, 0.5563], ["C", 0.3359, 0.0006, 0.5586], ["C", 0.1698, 0.1686, 0.5595], ["C", 0.3344, 0.4973, 0.5572], ["C", 0.5043, 0.8343, 0.5577], ["C", 0.4996, 0.3308, 0.5581], ["C", 0.6676, 0.6648, 0.5575], ["C", 0.8333, 0.0012, 0.5599], ["C", 0.6652, 0.1652, 0.5583], ["C", 0.8366, 0.4995, 0.5579], ["C", 0.0003, 0.8347, 0.5583], ["C", 0.0031, 0.3383, 0.5581], ["Si", 0.1663, 0.6664, 0.5167], ["Si", 0.3342, 0.0012, 0.5184], ["Si", 0.1669, 0.1673, 0.5197], ["Si", 0.3333, 0.4981, 0.5176], ["Si", 0.5022, 0.8347, 0.5177], ["Si", 0.5, 0.3328, 0.5191], ["Si", 0.667, 0.6659, 0.5187], ["Si", 0.8337, 0.0006, 0.5198], ["Si", 0.6664, 0.1666, 0.5192], ["Si", 0.8331, 0.4985, 0.519], ["Si", 1.0, 0.8341, 0.5182], ["Si", 0.9997, 0.3337, 0.5192], ["C", 0.1667, 0.5, 0.5054], ["C", 0.3333, 0.8333, 0.5054], ["C", 0.1667, 1.0, 0.5054], ["C", 0.3333, 0.3333, 0.5054], ["C", 0.5, 0.6667, 0.5054], ["C", 0.5, 0.1667, 0.5054], ["C", 0.6667, 0.5, 0.5054], ["C", 0.8333, 0.8333, 0.5054], ["C", 0.6667, 1.0, 0.5054], ["C", 0.8333, 0.3333, 0.5054], ["C", 0.0, 0.6667, 0.5054], ["C", 0.0, 0.1667, 0.5054], ["Si", 0.1667, 0.5, 0.4659], ["Si", 0.3333, 0.8333, 0.4659], ["Si", 0.1667, 1.0, 0.4659], ["Si", 0.3333, 0.3333, 0.4659], ["Si", 0.5, 0.6667, 0.4659], ["Si", 0.5, 0.1667, 0.4659], ["Si", 0.6667, 0.5, 0.4659], ["Si", 0.8333, 0.8333, 0.4659], ["Si", 0.6667, 1.0, 0.4659], ["Si", 0.8333, 0.3333, 0.4659], ["Si", 0.0, 0.6667, 0.4659], ["Si", 0.0, 0.1667, 0.4659], ["C", 0.1667, 0.6667, 0.4528], ["C", 0.3333, 0.0, 0.4528], ["C", 0.1667, 0.1667, 0.4528], ["C", 0.3333, 0.5, 0.4528], ["C", 0.5, 0.8333, 0.4528], ["C", 0.5, 0.3333, 0.4528], ["C", 0.6667, 0.6667, 0.4528], ["C", 0.8333, 0.0, 0.4528], ["C", 0.6667, 0.1667, 0.4528], ["C", 0.8333, 0.5, 0.4528], ["C", 0.0, 0.8333, 0.4528], ["C", 0.0, 0.3333, 0.4528], ["Si", 0.1667, 0.6667, 0.4135], ["Si", 0.3333, 0.0, 0.4135], ["Si", 0.1667, 0.1667, 0.4135], ["Si", 0.3333, 0.5, 0.4135], ["Si", 0.5, 0.8333, 0.4135], ["Si", 0.5, 0.3333, 0.4135], ["Si", 0.6667, 0.6667, 0.4135], ["Si", 0.8333, 0.0, 0.4135], ["Si", 0.6667, 0.1667, 0.4135], ["Si", 0.8333, 0.5, 0.4135], ["Si", 0.0, 0.8333, 0.4135], ["Si", 0.0, 0.3333, 0.4135], ["C", 1.0, 0.5, 0.4005], ["C", 0.1667, 0.8333, 0.4005], ["C", 0.0, 0.0, 0.4005], ["C", 0.1667, 0.3333, 0.4005], ["C", 0.3333, 0.6667, 0.4005], ["C", 0.3333, 0.1667, 0.4005], ["C", 0.5, 0.5, 0.4005], ["C", 0.6667, 0.8333, 0.4005], ["C", 0.5, 1.0, 0.4005], ["C", 0.6667, 0.3333, 0.4005], ["C", 0.8333, 0.6667, 0.4005], ["C", 0.8333, 0.1667, 0.4005], ["Si", 1.0, 0.5, 0.361], ["Si", 0.1667, 0.8333, 0.361], ["Si", 0.0, 0.0, 0.361], ["Si", 0.1667, 0.3333, 0.361], ["Si", 0.3333, 0.6667, 0.361], ["Si", 0.3333, 0.1667, 0.361], ["Si", 0.5, 0.5, 0.361], ["Si", 0.6667, 0.8333, 0.361], ["Si", 0.5, 1.0, 0.361], ["Si", 0.6667, 0.3333, 0.361], ["Si", 0.8333, 0.6667, 0.361], ["Si", 0.8333, 0.1667, 0.361], ["C", 0.1667, 0.6667, 0.3479], ["C", 0.3333, 0.0, 0.3479], ["C", 0.1667, 0.1667, 0.3479], ["C", 0.3333, 0.5, 0.3479], ["C", 0.5, 0.8333, 0.3479], ["C", 0.5, 0.3333, 0.3479], ["C", 0.6667, 0.6667, 0.3479], ["C", 0.8333, 0.0, 0.3479], ["C", 0.6667, 0.1667, 0.3479], ["C", 0.8333, 0.5, 0.3479], ["C", 0.0, 0.8333, 0.3479], ["C", 0.0, 0.3333, 0.3479], ["H", 0.1667, 0.6667, 0.3256], ["H", 0.3333, 0.0, 0.3256], ["H", 0.1667, 0.1667, 0.3256], ["H", 0.3333, 0.5, 0.3256], ["H", 0.5, 0.8333, 0.3256], ["H", 0.5, 0.3333, 0.3256], ["H", 0.6667, 0.6667, 0.3256], ["H", 0.8333, 0.0, 0.3256], ["H", 0.6667, 0.1667, 0.3256], ["H", 0.8333, 0.5, 0.3256], ["H", 0.0, 0.8333, 0.3256], ["H", 0.0, 0.3333, 0.3256], ["Si", 0.9967, 0.4971, 0.0108], ["Si", 0.1693, 0.8317, 0.9995], ["Si", 0.9896, 0.0009, 0.9986], ["Si", 0.1662, 0.3322, 0.999], ["Si", 0.3295, 0.6607, 0.9985], ["Si", 0.3213, 0.1571, 0.9962], ["Si", 0.5027, 0.5033, 0.9971], ["Si", 0.6654, 0.832, 0.0082], ["Si", 0.5013, 0.0007, 0.9976], ["Si", 0.6577, 0.3284, 0.9989], ["Si", 0.8392, 0.6679, 0.9992], ["Si", 0.8277, 0.1712, 0.9978], ["C", 0.1661, 0.6644, 0.014], ["C", 0.3346, 0.9982, 0.0121], ["C", 0.16, 0.164, 0.0121], ["C", 0.3334, 0.4989, 0.0123], ["C", 0.4954, 0.8301, 0.0122], ["C", 0.4931, 0.3307, 0.0112], ["C", 0.6712, 0.6665, 0.0131], ["C", 0.8284, 0.0044, 0.0135], ["C", 0.6634, 0.1663, 0.0126], ["C", 0.8281, 0.4971, 0.0134], ["C", 0.0015, 0.8364, 0.0119], ["C", 0.9979, 0.33, 0.0132], ["Si", 0.1678, 0.667, 0.0534], ["Si", 0.3342, 0.0011, 0.0513], ["Si", 0.1665, 0.1662, 0.0514], ["Si", 0.3336, 0.499, 0.0516], ["Si", 0.4986, 0.8327, 0.0526], ["Si", 0.4969, 0.3315, 0.0509], ["Si", 0.6677, 0.6661, 0.0528], ["Si", 0.8329, 0.0016, 0.053], ["Si", 0.665, 0.1661, 0.0517], ["Si", 0.8313, 0.4994, 0.0533], ["Si", 0.001, 0.8351, 0.0516], ["Si", 0.9996, 0.3314, 0.0532], ["C", 0.1667, 0.5, 0.0654], ["C", 0.3333, 0.8333, 0.0654], ["C", 0.1667, 1.0, 0.0654], ["C", 0.3333, 0.3333, 0.0654], ["C", 0.5, 0.6667, 0.0654], ["C", 0.5, 0.1667, 0.0654], ["C", 0.6667, 0.5, 0.0654], ["C", 0.8333, 0.8333, 0.0654], ["C", 0.6667, 1.0, 0.0654], ["C", 0.8333, 0.3333, 0.0654], ["C", 0.0, 0.6667, 0.0654], ["C", 0.0, 0.1667, 0.0654], ["Si", 0.1667, 0.5, 0.1049], ["Si", 0.3333, 0.8333, 0.1049], ["Si", 0.1667, 1.0, 0.1049], ["Si", 0.3333, 0.3333, 0.1049], ["Si", 0.5, 0.6667, 0.1049], ["Si", 0.5, 0.1667, 0.1049], ["Si", 0.6667, 0.5, 0.1049], ["Si", 0.8333, 0.8333, 0.1049], ["Si", 0.6667, 1.0, 0.1049], ["Si", 0.8333, 0.3333, 0.1049], ["Si", 0.0, 0.6667, 0.1049], ["Si", 0.0, 0.1667, 0.1049], ["C", 0.1667, 0.6667, 0.118], ["C", 0.3333, 0.0, 0.118], ["C", 0.1667, 0.1667, 0.118], ["C", 0.3333, 0.5, 0.118], ["C", 0.5, 0.8333, 0.118], ["C", 0.5, 0.3333, 0.118], ["C", 0.6667, 0.6667, 0.118], ["C", 0.8333, 0.0, 0.118], ["C", 0.6667, 0.1667, 0.118], ["C", 0.8333, 0.5, 0.118], ["C", 0.0, 0.8333, 0.118], ["C", 0.0, 0.3333, 0.118], ["Si", 0.1667, 0.6667, 0.1573], ["Si", 0.3333, 0.0, 0.1573], ["Si", 0.1667, 0.1667, 0.1573], ["Si", 0.3333, 0.5, 0.1573], ["Si", 0.5, 0.8333, 0.1573], ["Si", 0.5, 0.3333, 0.1573], ["Si", 0.6667, 0.6667, 0.1573], ["Si", 0.8333, 0.0, 0.1573], ["Si", 0.6667, 0.1667, 0.1573], ["Si", 0.8333, 0.5, 0.1573], ["Si", 0.0, 0.8333, 0.1573], ["Si", 0.0, 0.3333, 0.1573], ["C", 1.0, 0.5, 0.1703], ["C", 0.1667, 0.8333, 0.1703], ["C", 0.0, 0.0, 0.1703], ["C", 0.1667, 0.3333, 0.1703], ["C", 0.3333, 0.6667, 0.1703], ["C", 0.3333, 0.1667, 0.1703], ["C", 0.5, 0.5, 0.1703], ["C", 0.6667, 0.8333, 0.1703], ["C", 0.5, 1.0, 0.1703], ["C", 0.6667, 0.3333, 0.1703], ["C", 0.8333, 0.6667, 0.1703], ["C", 0.8333, 0.1667, 0.1703], ["Si", 1.0, 0.5, 0.2098], ["Si", 0.1667, 0.8333, 0.2098], ["Si", 0.0, 0.0, 0.2098], ["Si", 0.1667, 0.3333, 0.2098], ["Si", 0.3333, 0.6667, 0.2098], ["Si", 0.3333, 0.1667, 0.2098], ["Si", 0.5, 0.5, 0.2098], ["Si", 0.6667, 0.8333, 0.2098], ["Si", 0.5, 1.0, 0.2098], ["Si", 0.6667, 0.3333, 0.2098], ["Si", 0.8333, 0.6667, 0.2098], ["Si", 0.8333, 0.1667, 0.2098], ["C", 0.1667, 0.6667, 0.2229], ["C", 0.3333, 0.0, 0.2229], ["C", 0.1667, 0.1667, 0.2229], ["C", 0.3333, 0.5, 0.2229], ["C", 0.5, 0.8333, 0.2229], ["C", 0.5, 0.3333, 0.2229], ["C", 0.6667, 0.6667, 0.2229], ["C", 0.8333, 0.0, 0.2229], ["C", 0.6667, 0.1667, 0.2229], ["C", 0.8333, 0.5, 0.2229], ["C", 0.0, 0.8333, 0.2229], ["C", 0.0, 0.3333, 0.2229], ["H", 0.1667, 0.6667, 0.2452], ["H", 0.3333, 0.0, 0.2452], ["H", 0.1667, 0.1667, 0.2452], ["H", 0.3333, 0.5, 0.2452], ["H", 0.5, 0.8333, 0.2452], ["H", 0.5, 0.3333, 0.2452], ["H", 0.6667, 0.6667, 0.2452], ["H", 0.8333, 0.0, 0.2452], ["H", 0.6667, 0.1667, 0.2452], ["H", 0.8333, 0.5, 0.2452], ["H", 0.0, 0.8333, 0.2452], ["H", 0.0, 0.3333, 0.2452], ["O", 0.9437, 0.991, 0.966], ["Sr", 0.0602, 0.8981, 0.9401], ["Lu", 0.304, 0.5404, 0.8799], ["O", 0.7535, 0.4898, 0.6567], ["N", 0.5914, 0.8629, 0.7777], ["O", 0.7118, 0.0325, 0.9084], ["Sr", 0.137, 0.4863, 0.8055], ["O", 0.0774, 0.0289, 0.8974], ["Sr", 0.0309, 0.5385, 0.9493], ["O", 0.1758, 0.3538, 0.6059], ["O", 0.3846, 0.2672, 0.7591], ["N", 0.0178, 0.18, 0.783], ["N", 0.3769, 0.5073, 0.7866], ["Sr", 0.3199, 0.3251, 0.6362], ["O", 0.6376, 0.5241, 0.8132], ["O", 0.1742, 0.2562, 0.7133], ["O", 0.4892, 0.9733, 0.6059], ["Sr", 0.303, 0.7071, 0.6254], ["N", 0.0216, 0.8589, 0.7204], ["O", 0.0719, 0.7213, 0.9074], ["O", 0.3185, 0.6584, 0.9648], ["O", 0.4702, 0.1259, 0.9052], ["O", 0.6636, 0.3347, 0.9654], ["Sr", 0.5844, 0.0082, 0.7215], ["Lu", 0.9793, 0.5271, 0.8859], ["N", 0.209, 0.8656, 0.6476], ["O", 0.9035, 0.4888, 0.7914], ["N", 0.3796, 0.2388, 0.8471], ["O", 0.834, 0.5631, 0.8621], ["O", 0.7582, 0.949, 0.7081], ["Sr", 0.6738, 0.4169, 0.7602], ["O", 0.3448, 0.1533, 0.6076], ["Sr", 0.9885, 0.0237, 0.6907], ["Lu", 0.4783, 0.9585, 0.7978], ["Sr", 0.8145, 0.2289, 0.7801], ["O", 0.5202, 0.9976, 0.9639], ["O", 0.4439, 0.72, 0.9063], ["Sr", 0.5801, 0.1865, 0.8542], ["O", 0.0056, 0.9998, 0.6069], ["Lu", 0.6869, 0.5143, 0.937], ["Sr", 0.7488, 0.012, 0.6365], ["O", 0.0597, 0.8212, 0.8429], ["O", 0.1468, 0.57, 0.8547], ["O", 0.3358, 0.8745, 0.7387], ["Sr", 0.0186, 0.0093, 0.8202], ["Lu", 0.4391, 0.3206, 0.8048], ["Sr", 0.2841, 0.0719, 0.7258], ["Lu", 0.5962, 0.7742, 0.6832], ["O", 0.9115, 0.7923, 0.7894], ["Sr", 0.5898, 0.5136, 0.8672], ["Sr", 0.9921, 0.1828, 0.9257], ["O", 0.6682, 0.3365, 0.6054], ["O", 0.6465, 0.8049, 0.6061], ["Lu", 0.6064, 0.8648, 0.8707], ["O", 0.8059, 0.2483, 0.6667], ["N", 0.5293, 0.5389, 0.9629], ["N", 0.0436, 0.5543, 0.6072], ["O", 0.1544, 0.498, 0.75], ["Lu", 0.37, 0.6896, 0.7573], ["O", 0.7581, 0.7043, 0.9112], ["O", 0.4936, 0.4926, 0.6043], ["O", 0.1204, 0.4579, 0.9116], ["O", 0.8027, 0.3999, 0.9164], ["O", 0.8335, 0.1907, 0.9643], ["Lu", 0.8501, 0.3883, 0.6304], ["O", 0.1705, 0.8009, 0.9669], ["Lu", 0.2456, 0.7947, 0.841], ["Sr", 0.6624, 0.8291, 0.9392], ["O", 0.1566, 0.3393, 0.9654], ["Lu", 0.3364, 0.4884, 0.9398], ["Lu", 0.6863, 0.3311, 0.6896], ["O", 0.5009, 0.8899, 0.6649], ["Lu", 0.2044, 0.3202, 0.7589], ["N", 0.4897, 0.9356, 0.8439], ["Lu", 0.6564, 0.1781, 0.932], ["Lu", 0.5564, 0.6793, 0.8078], ["Sr", 0.0757, 0.7258, 0.7604], ["Lu", 0.6663, 0.607, 0.6348], ["O", 0.4465, 0.6839, 0.7156], ["N", 0.265, 0.7597, 0.7984], ["O", 0.4632, 0.1789, 0.6814], ["Sr", 0.9904, 0.3543, 0.7111], ["O", 0.5718, 0.2006, 0.7989], ["Sr", 0.3427, 0.8615, 0.9264], ["O", 0.8371, 0.6689, 0.6039], ["O", 0.7386, 0.2646, 0.7314], ["Sr", 0.8456, 0.9127, 0.7553], ["Lu", 0.0043, 0.8307, 0.63], ["Lu", 0.8771, 0.6717, 0.694], ["O", 0.4797, 0.6479, 0.8507], ["O", 0.9968, 0.5633, 0.6953], ["Lu", 0.4164, 0.0452, 0.6426], ["O", 0.4845, 0.5598, 0.6625], ["N", 0.3738, 0.4017, 0.9021], ["Sr", 0.4312, 0.4485, 0.7089], ["O", 0.7948, 0.8605, 0.8538], ["O", 0.8396, 0.2008, 0.6053], ["O", 0.6831, 0.5094, 0.7145], ["Lu", 0.9305, 0.8117, 0.8788], ["Sr", 0.2383, 0.7573, 0.6938], ["Lu", 0.8725, 0.6283, 0.8181], ["O", 0.2871, 0.1247, 0.9638], ["O", 0.8527, 0.6555, 0.9657], ["N", 0.8294, 0.801, 0.6598], ["Lu", 0.3099, 0.1841, 0.89]]}, "definitions": "The barrier for holes is the channel's valence edge less the insulator's, and that for electrons is the insulator's conduction edge less the channel's. By our own rule, the glass's valence edge passes over one filled level for every 20 anions, which in oxides usually puts it 0.2 to 0.7 eV under the highest, and with nitrogen can put it further. Its conduction edge passes over up to as many empty levels that are spread over fewer than ten atoms.", "run_times": ["r²SCAN and HSE06 on the channel's crystal (8 atoms): 8 s on 16 vCPUs (Intel Xeon).", "melt, quench and vibrations of the glass with PET-MAD, 6 runs (98 atoms): 769 to 1,859 s each on 4 vCPUs (AMD EPYC, Intel Xeon).", "r²SCAN relaxation of the glass in the DFT code, 6 runs (98 atoms): 240 to 735 s each on 16 vCPUs (AMD EPYC).", "levels of the glass in the DFT code, once with HSE06 and twice with dielectric-dependent PBE0, 6 runs (98 atoms): 498 to 1,019 s each on 16 vCPUs (AMD EPYC, Intel Xeon).", "melt and quench of the insulator on the channel with PET-MAD, 10 runs (273 atoms): 699 to 1,386 s each on 16 vCPUs (AMD EPYC, Intel Xeon).", "r²SCAN relaxation of the stack in the DFT code, 10 runs (369 atoms): 348 to 1,067 s each on 16 vCPUs (AMD EPYC, Intel Xeon)."]}